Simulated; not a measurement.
{"material": "amorphous SiO₂/largely crystalline HfO₂ with an oxide layer of 50% Bi and 50% La", "family": "dipole layers between amorphous silica and largely crystalline hafnia", "design": {"dopant": "La", "codopant": "Bi", "share": 50}, "added_cations_1e14_per_cm2": {"Bi": 3.63, "La": 3.63}, "method": "Learned potentials made this structure. NEP89 quenched the two films, and PET-MAD relaxed them, and then, with every mass set to 25 u, melted the middle of the stack at 5000 K, held it at 3200 K for 4.5 ps, cooled it to 1400 K in 9 ps and then to 100 K, and relaxed it. r²SCAN at 500 eV (PAW, Γ point, dipole correction) then relaxed it for up to 12 steps, towards 0.12 eV/Å. Atoms tagged 0 stayed where the potentials put them, and those tagged 2 moved as one body. The undoped stacks' and crystalline oxides' values were calculated beforehand in the DFT code, with the same PAW files. A threshold shift is the vacuum step of a blank, which is the same stack with a layer of HfO₂, less this stack's.", "check_against_measurements": "This method missed its check: for six elements, differences between mean shifts were 0.32 V off, where 0.25 was allowed and predicting no change gives 0.44. That supports a large change's direction, and not its size. The other quantities are unchecked. No measured shift was compared for Bi.", "limits": "There is no silicon channel, gate metal or fixed charge, and the layer was put at the interface by hand. The potentials have no explicit long-range electrostatics. PET-MAD's energies favour large dipoles more than r²SCAN's do, so it probably exaggerates differences between layers. The slab's free faces can set its gap. The melt's height is fixed by an assumed volume for each oxide, which the added thickness mostly repeats.", "note": "This is one small glass. Its step scatters from glass to glass by 0.6 to 1.2 V, depending on the layer, so only the mean of many is a prediction. A state's shares are as the DFT code divides it among the atoms, and another division would give other shares.", "zero_of_the_shifts": "The blank only adds HfO₂ to HfO₂, which should shift nothing, yet its vacuum step lies 0.26 ± 0.05 V from that of the stack with no layer, for an unknown cause. So the zero of these shifts is unsure by about that much, and those from the blank were mostly more negative than the measured ones.", "threshold_shift_of_all_cells_V": {"mean": -0.727, "standard_error": 0.077, "cells": 128, "mean_from_the_stack_with_no_layer": -0.463}, "r2SCAN": {"vacuum_step_hafnia_less_silica_eV": 0.161, "slab_gap_eV": 3.26, "highest_filled_state_shares": {"O": 0.94, "Si": 0.0, "Hf": 0.03, "Bi": 0.03, "La": 0.0}, "lowest_empty_state_shares": {"O": 0.42, "Si": 0.04, "Hf": 0.0, "Bi": 0.53, "La": 0.01}, "threshold_shift_V": -1.705, "largest_force_left_eV_per_angstrom": 0.211, "dopants": {"Bi": {"effective_coordination_number": 3.58, "oxygen_bond_angstrom": 2.177, "share_of_its_oxygens_on_Si": 0.47, "share_of_its_oxygens_on_Hf": 0.53}, "La": {"effective_coordination_number": 5.69, "oxygen_bond_angstrom": 2.405, "share_of_its_oxygens_on_Si": 0.33, "share_of_its_oxygens_on_Hf": 0.86}}, "Si_O_Si_bridges": 42, "oxygens_on_one_Si": 12, "O_O_bonds": 0}, "structure_from_the_learned_potentials": {"cell_angstrom": [10.5, 10.5, 30.0], "elements": "O Si Si Si O O O Si O O O O O O O Si O O Si Si O O Si O O Si O O Si O Si O Si O Si O O O Si O O O O O Si Si O O O Si O O O O Si O O Si O O O O O Si O Si O Si Si Si O O O O O Hf O Hf O O Hf Hf Hf Hf Hf O O O Hf O O O O Hf O Hf O O O O O O O O O O O O O Hf O Hf Hf O Hf Hf O O O O Hf Hf O O O Hf O O Hf O Hf Hf Hf O O O Hf O O O O Hf O O O O Bi O O O Bi O O O Bi La La O O O La Bi O La", "tags": "11101010011010101100010010001110100001111110111101101010100001010011101011112111111121212122222122121222122212212221111121112221112222112212212111111111111111111111", "positions_angstrom": [[3.476, 7.466, 14.144], [7.102, 9.545, 10.563], [3.799, 4.211, 12.109], [6.634, 8.382, 7.616], [5.819, 1.802, 13.267], [3.826, 2.789, 8.931], [8.598, 10.174, 10.522], [9.465, 2.589, 8.384], [0.504, 2.255, 7.92], [7.098, 5.544, 11.36], [0.548, 8.876, 10.479], [0.215, 10.23, 7.878], [6.958, 8.25, 11.555], [9.564, 5.928, 6.197], [6.165, 0.295, 11.077], [0.152, 10.073, 6.242], [10.384, 4.462, 11.896], [6.319, 2.996, 10.921], [8.408, 1.641, 5.947], [4.251, 2.934, 7.392], [5.741, 6.997, 7.618], [9.326, 8.43, 15.648], [5.97, 5.375, 7.539], [7.142, 5.053, 6.475], [4.713, 4.157, 13.419], [5.689, 0.572, 6.209], [8.088, 7.968, 7.073], [10.138, 7.206, 8.507], [9.205, 1.062, 11.126], [2.426, 5.044, 12.306], [6.15, 4.564, 10.536], [8.391, 1.663, 7.582], [2.682, 2.636, 10.077], [6.766, 9.087, 9.058], [2.854, 0.858, 6.255], [1.548, 0.157, 5.583], [4.211, 0.313, 5.539], [1.745, 1.287, 9.987], [10.458, 7.404, 10.063], [6.241, 3.429, 15.493], [4.616, 4.974, 10.922], [0.025, 0.586, 11.939], [1.709, 3.929, 10.006], [4.683, 4.481, 7.092], [4.374, 8.673, 14.842], [0.008, 8.114, 14.523], [0.408, 6.549, 14.589], [9.405, 2.155, 9.949], [3.076, 2.492, 6.33], [5.276, 2.898, 14.335], [1.153, 6.41, 10.502], [6.43, 4.784, 8.975], [9.134, 7.07, 10.887], [9.149, 4.119, 7.988], [7.865, 6.882, 11.864], [2.651, 0.53, 7.865], [4.814, 9.446, 13.432], [9.586, 7.378, 6.974], [9.504, 0.503, 5.549], [8.792, 3.213, 5.548], [6.974, 1.133, 5.358], [3.385, 2.702, 11.562], [6.045, 9.573, 6.704], [6.554, 1.691, 11.856], [5.433, 1.809, 7.246], [8.686, 4.574, 6.494], [5.59, 8.173, 15.764], [0.596, 9.551, 11.96], [1.214, 4.942, 11.177], [1.196, 0.878, 8.499], [3.972, 2.28, 15.086], [10.424, 8.464, 6.076], [1.479, 2.923, 20.872], [2.127, 9.691, 12.489], [10.442, 5.442, 19.782], [0.124, 9.498, 17.028], [10.095, 1.364, 22.826], [3.344, 4.434, 20.638], [4.784, 2.929, 21.048], [8.318, 2.756, 20.946], [6.544, 3.806, 20.49], [10.143, 3.491, 20.144], [10.353, 9.748, 20.562], [6.726, 8.923, 20.542], [6.595, 5.143, 24.215], [2.911, 6.396, 19.72], [4.846, 9.095, 24.579], [1.147, 8.055, 21.008], [4.847, 7.727, 23.109], [5.158, 5.293, 20.091], [3.091, 3.892, 22.629], [6.595, 6.61, 22.82], [10.098, 3.892, 22.632], [10.095, 5.141, 24.218], [3.093, 1.363, 22.824], [1.989, 1.631, 18.996], [4.842, 3.846, 24.58], [1.348, 9.091, 24.581], [9.185, 0.607, 16.924], [10.094, 6.611, 22.824], [5.977, 10.439, 19.54], [1.347, 3.845, 24.592], [1.344, 1.034, 24.641], [8.345, 1.038, 24.64], [2.03, 10.274, 19.982], [8.341, 6.289, 24.638], [6.602, 3.89, 22.632], [4.846, 1.036, 24.633], [7.82, 5.092, 19.579], [4.846, 2.477, 23.108], [6.602, 9.14, 22.626], [10.239, 2.335, 16.704], [1.344, 7.726, 23.106], [1.344, 6.288, 24.639], [8.346, 7.728, 23.107], [8.934, 6.769, 19.317], [6.428, 3.025, 18.573], [4.866, 8.011, 20.989], [3.677, 5.83, 17.25], [3.601, 9.772, 15.748], [10.095, 10.388, 24.212], [2.964, 8.528, 20.326], [1.251, 0.728, 17.058], [9.067, 3.052, 18.402], [3.097, 6.612, 22.824], [6.597, 10.392, 24.211], [10.097, 9.141, 22.625], [8.351, 7.648, 21.034], [7.768, 4.346, 17.509], [3.722, 1.246, 18.015], [1.344, 2.479, 23.115], [8.347, 2.481, 23.113], [3.094, 10.388, 24.211], [8.35, 3.846, 24.59], [10.416, 1.138, 19.717], [8.823, 6.134, 17.386], [3.094, 5.14, 24.216], [6.599, 1.362, 22.821], [6.154, 5.562, 17.274], [4.847, 6.288, 24.642], [8.348, 9.095, 24.582], [5.01, 6.681, 18.585], [3.094, 9.14, 22.624], [1.406, 8.117, 17.733], [9.692, 8.829, 18.86], [8.15, 1.662, 12.184], [10.084, 4.555, 14.058], [8.933, 3.771, 15.959], [0.691, 2.694, 14.913], [1.015, 9.264, 15.124], [1.65, 6.075, 17.859], [3.124, 3.49, 19.019], [8.37, 10.211, 20.757], [8.137, 6.646, 13.42], [3.672, 8.219, 12.216], [4.455, 3.538, 17.146], [7.989, 1.03, 18.938], [10.231, 8.63, 12.981], [6.83, 7.702, 18.876], [4.068, 8.553, 18.515], [2.232, 0.803, 14.627], [4.993, 10.187, 17.522], [0.924, 3.124, 18.105], [7.474, 6.998, 15.616]]}, "structure_after_r2SCAN": {"cell_angstrom": [10.5, 10.5, 30.0], "elements": "O Si Si Si O O O Si O O O O O O O Si O O Si Si O O Si O O Si O O Si O Si O Si O Si O O O Si O O O O O Si Si O O O Si O O O O Si O O Si O O O O O Si O Si O Si Si Si O O O O O Hf O Hf O O Hf Hf Hf Hf Hf O O O Hf O O O O Hf O Hf O O O O O O O O O O O O O Hf O Hf Hf O Hf Hf O O O O Hf Hf O O O Hf O O Hf O Hf Hf Hf O O O Hf O O O O Hf O O O O Bi O O O Bi O O O Bi La La O O O La Bi O La", "tags": "11101010011010101100010010001110100001111110111101101010100001010011101011112111111121212122222122121222122212212221111121112221112222112212212111111111111111111111", "positions_angstrom": [[2.842, 7.602, 14.146], [7.035, 9.626, 10.555], [3.766, 4.27, 12.063], [6.634, 8.382, 7.616], [5.764, 1.864, 13.325], [3.826, 2.789, 8.931], [8.536, 10.237, 10.534], [9.465, 2.589, 8.384], [0.504, 2.255, 7.92], [7.012, 5.629, 11.369], [0.483, 8.913, 10.45], [0.215, 10.23, 7.878], [6.85, 8.339, 11.532], [9.564, 5.928, 6.197], [6.101, 0.372, 11.086], [0.152, 10.073, 6.242], [10.335, 4.405, 11.908], [6.277, 3.061, 10.965], [8.408, 1.641, 5.947], [4.251, 2.934, 7.392], [5.741, 6.997, 7.618], [8.865, 8.815, 15.446], [5.97, 5.375, 7.539], [7.142, 5.053, 6.475], [4.733, 4.258, 13.342], [5.689, 0.572, 6.209], [8.088, 7.968, 7.073], [10.138, 7.206, 8.507], [9.151, 1.116, 11.147], [2.389, 5.081, 12.294], [6.106, 4.614, 10.539], [8.391, 1.663, 7.582], [2.663, 2.667, 10.07], [6.766, 9.087, 9.058], [2.854, 0.858, 6.255], [1.548, 0.157, 5.583], [4.211, 0.313, 5.539], [1.739, 1.304, 9.981], [10.391, 7.43, 10.078], [5.913, 3.459, 15.601], [4.556, 5.027, 10.853], [-0.021, 0.635, 11.954], [1.691, 3.96, 10.0], [4.683, 4.481, 7.092], [3.81, 8.709, 14.895], [-0.299, 8.408, 14.544], [0.143, 6.911, 14.935], [9.384, 2.18, 9.949], [3.076, 2.492, 6.33], [5.09, 2.968, 14.325], [1.053, 6.426, 10.569], [6.43, 4.784, 8.975], [9.022, 7.136, 10.85], [9.149, 4.119, 7.988], [7.753, 6.989, 11.839], [2.651, 0.53, 7.865], [4.836, 9.003, 13.594], [9.586, 7.378, 6.974], [9.504, 0.503, 5.549], [8.792, 3.213, 5.548], [6.974, 1.133, 5.358], [3.371, 2.747, 11.548], [6.045, 9.573, 6.704], [6.496, 1.754, 11.902], [5.433, 1.809, 7.246], [8.686, 4.574, 6.494], [4.744, 8.194, 16.094], [0.563, 9.593, 11.931], [1.137, 4.929, 11.2], [1.196, 0.878, 8.499], [3.647, 2.473, 14.865], [10.424, 8.464, 6.076], [0.745, 3.313, 20.634], [2.1, 9.766, 12.407], [9.671, 5.859, 19.498], [-0.515, 9.946, 16.925], [9.365, 1.803, 22.563], [2.654, 4.862, 20.353], [4.071, 3.381, 20.789], [7.599, 3.179, 20.652], [5.821, 4.249, 20.194], [9.432, 3.918, 19.858], [9.609, 10.102, 20.326], [5.972, 9.272, 20.29], [5.865, 5.582, 23.952], [2.138, 6.766, 19.464], [4.116, 9.534, 24.316], [0.394, 8.462, 20.742], [4.116, 8.166, 22.846], [4.428, 5.677, 19.618], [2.361, 4.331, 22.366], [5.865, 7.049, 22.557], [9.368, 4.331, 22.369], [9.364, 5.58, 23.955], [2.363, 1.802, 22.561], [1.309, 2.007, 18.853], [4.112, 4.284, 24.316], [0.618, 9.53, 24.318], [8.555, 0.983, 16.679], [9.364, 7.05, 22.562], [5.251, 10.831, 19.332], [0.617, 4.283, 24.328], [0.614, 1.473, 24.378], [7.615, 1.477, 24.377], [1.36, 10.685, 19.79], [7.611, 6.728, 24.375], [5.872, 4.329, 22.369], [4.116, 1.475, 24.37], [7.068, 5.475, 19.194], [4.116, 2.916, 22.845], [5.872, 9.579, 22.363], [9.625, 2.71, 16.568], [0.614, 8.165, 22.843], [0.614, 6.727, 24.376], [7.616, 8.167, 22.844], [8.137, 7.151, 19.015], [5.702, 3.373, 18.341], [4.116, 8.422, 20.732], [2.889, 6.166, 16.963], [3.157, 10.078, 15.411], [9.365, 10.827, 23.949], [2.212, 8.875, 19.998], [0.616, 1.165, 16.922], [8.325, 3.42, 18.092], [2.367, 7.051, 22.561], [5.867, 10.83, 23.948], [9.367, 9.579, 22.362], [7.626, 8.015, 20.755], [7.052, 4.637, 17.11], [3.021, 1.627, 17.747], [0.614, 2.918, 22.852], [7.617, 2.92, 22.85], [2.364, 10.826, 23.948], [7.62, 4.285, 24.327], [9.705, 1.454, 19.418], [8.094, 6.492, 17.027], [2.364, 5.579, 23.953], [5.869, 1.801, 22.558], [5.465, 5.853, 16.851], [4.117, 6.727, 24.378], [7.618, 9.533, 24.319], [4.326, 7.118, 18.071], [2.364, 9.578, 22.361], [0.821, 8.608, 17.746], [8.93, 9.199, 18.574], [8.097, 1.706, 12.207], [9.829, 4.968, 14.076], [8.463, 4.164, 15.623], [0.362, 3.146, 14.944], [0.55, 9.688, 15.091], [0.88, 6.518, 17.62], [2.427, 3.846, 18.77], [7.637, 10.56, 20.51], [7.993, 6.829, 13.411], [3.485, 8.121, 12.24], [3.775, 3.916, 16.947], [7.284, 1.418, 18.732], [10.176, 8.654, 12.914], [6.154, 8.086, 18.575], [3.408, 8.993, 18.257], [1.711, 1.192, 14.573], [4.367, 10.633, 17.338], [0.166, 3.542, 18.044], [6.9, 7.558, 15.422]]}, "run_times": ["melt and quench of 2 cells with the learned potential PET-MAD, 64 runs (164 atoms): 2,328 to 7,603 s each on 4 vCPUs (AMD EPYC, Intel Xeon).", "r²SCAN relaxation, 128 runs (164 atoms): 131 to 1,027 s each on 16 vCPUs (AMD EPYC, Intel Xeon).", "HSE06 single point, 4 runs (164 atoms): 417 to 1,067 s each on 16 vCPUs (AMD EPYC, Intel Xeon)."]}